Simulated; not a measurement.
{"formula": "HfSnF6", "space_group": "P2/c", "property": "band gap under pressure", "method": {"name": "r²SCAN+rVV10, from cells of slightly less and more volume with the shape and atoms relaxed, at 0 K", "program": "dft", "known_error": "In our tests of r²SCAN on nine mostly stiff crystals without moments, the gap's dE/d ln V was on average 1.0 eV from the measured one and its dE/dP 7 meV per GPa, though a soft crystal's error per GPa can be many times that."}, "notes": ["Its molecules, chains or layers are only weakly bound to one another, so the modulus, and any slope per GPa, is rough.", "The slopes leave out spin–orbit coupling, which can change them.", "The remaining notes are on the crystal's structure and ground state.", "The gap of a halide in r²SCAN+rVV10 is typically 25 to 35% too narrow, by our tests."], "caution": "Some of these results are doubtful; see the notes after them.", "structure": {"cell": {"a": 6.585, "b": 5.128, "c": 7.276, "beta": 119.88}, "sites": [["Hf", "2e", 0, 0.0206, 0.25], ["Sn", "2f", 0.5, 0.5297, 0.25], ["F", "4g", 0.1072, 0.1939, 0.0266], ["F", "4g", 0.2343, 0.3066, 0.4151], ["F", "4g", 0.3067, 0.1682, 0.81]], "relaxed_in": "r²SCAN+rVV10", "starting_structure": "a guess, made by putting other elements into another crystal's structure, and relaxing or resizing it with learned potentials"}, "values": {"gap_slope_with_pressure_meV_per_GPa": 21.2, "gap_slope_with_log_volume_eV": -0.86, "least_direct_gap_slope_with_log_volume_eV": -0.86, "hydrostatic_bulk_modulus_GPa": 40.5}, "ground_state": {"method": "r²SCAN+rVV10", "program": "dft", "energy_above_hull_meV_per_atom": 0, "band_gap_eV": 4.42, "band_gap_with_spin_orbit_eV": 4.37, "magnetic_order": "none"}, "notes_on_the_results": {"notes": ["With 2% less and more volume (steps of 0.02 in ln V), and the shape and atoms relaxed, the pressure changes by +0.90 and −0.72 GPa, which is a bulk modulus of 40.5 GPa. Each 1% of volume changes a by 0.14%, b by 0.83% and c by 0.04%, and the angles too.", "The r²SCAN+rVV10 gap changes by +20 meV when squeezed and by −14 meV when stretched, so dE/d ln V is −0.86 eV and dE/dP is 21.2 meV per GPa.", "The gap stays direct, so the least direct gap has nearly the same slope.", "A slope of under 1 eV in the volume is within the method's error, so even its sign is unsure.", "The remaining notes are on the crystal's structure and ground state.", "Learned potentials relaxed some other structures of this formula and put them higher, and DFT didn't calculate them, so one may still be lower."]}, "run_times": {"this_property": ["r²SCAN+rVV10 relaxation in a fixed cell, 7 runs (16 atoms, 180 k-points): from 10 s (5 steps) to 26 s (2 steps) on 16 vCPUs, summing to 1.9 min.", "r²SCAN+rVV10 single point with band energies, 3 runs (16 atoms, 48 k-points, bands at 69 k-points): 6 to 13 s each on 16 vCPUs, summing to 25 s.", "Together these used 38 vCPU-minutes."]}}